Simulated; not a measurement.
{"material": "amorphous In₄₀Sn₂₃Zn₂₃W₁₄ oxide", "nominal_atomic_percent": {"In": 14.76, "O": 63.1, "Sn": 8.49, "W": 5.17, "Zn": 8.49}, "how_its_cells_were_made": "The learned potential PET-MAD-S 1.6 cooled 6 melts of about 99 atoms (starting temperature 3200 to 3800 K) at 70 to 220 K/ps, with its pressure corrected to DFT's, to 45% of their starting temperature, and then to 300 K in a few ps. VASP, in r²SCAN+rVV10 without spin, then relaxed each glass's atoms and volume at 0 K. Springs kept the hot anions from pairing. So fast a quench leaves more disorder than a real glass has, and the composition may really crystallise or unmix.", "cell": "Number 4 of 6. One cell's values scatter about the glass's.", "atoms_in_the_cell": {"In": 14, "O": 61, "Sn": 8, "W": 5, "Zn": 9}, "structure": {"method": "A learned potential's quench, last relaxed in r²SCAN+rVV10 by our DFT code.", "cubic_cell_side_angstrom": 10.873, "positions_angstrom": {"In": [[1.8, 3.46, 9.45], [1.92, 6.83, 8.06], [10.39, 2.12, 6.86], [0.26, 4.31, 2.22], [4.41, 7.11, 2.72], [9.92, 9.86, 9.41], [5.82, 0.56, 2.08], [6.2, 2.86, 10.42], [8.51, 3.22, 4.05], [3.53, 3.77, 1.23], [5.36, 4.39, 4.28], [0.27, 1.08, 3.98], [2.65, 9.83, 2.19], [5.59, 9.97, 6.36]], "O": [[9.85, 8.23, 8.14], [7.92, 8.97, 9.9], [9.61, 4.93, 3.45], [3.03, 8.31, 3.81], [10.12, 2.41, 2.53], [0.86, 10.53, 8.41], [2.86, 3.3, 7.54], [8.54, 7.65, 3.0], [8.88, 5.93, 0.66], [4.08, 8.51, 6.16], [1.54, 8.47, 6.78], [3.88, 5.37, 5.48], [0.27, 7.41, 4.7], [6.71, 8.01, 6.69], [10.76, 3.04, 8.81], [8.23, 2.69, 0.31], [9.66, 4.0, 6.08], [7.08, 4.59, 2.73], [8.72, 6.41, 5.77], [1.04, 6.11, 1.37], [6.65, 9.73, 4.53], [8.47, 5.95, 8.68], [3.12, 7.88, 1.15], [1.9, 0.95, 2.68], [3.47, 4.4, 10.17], [2.29, 1.39, 9.93], [2.26, 8.48, 9.59], [1.48, 3.28, 0.89], [7.48, 1.53, 3.07], [3.63, 10.77, 8.24], [6.12, 5.31, 7.32], [3.03, 10.79, 5.59], [1.83, 10.25, 0.36], [4.26, 5.08, 2.58], [0.9, 9.89, 4.48], [9.17, 9.2, 5.15], [6.22, 7.21, 1.58], [10.62, 8.29, 10.73], [5.86, 9.7, 8.45], [9.35, 0.67, 8.11], [5.04, 2.31, 1.17], [9.72, 10.61, 2.87], [8.04, 3.12, 8.1], [0.85, 8.6, 2.08], [6.99, 3.67, 5.44], [5.82, 6.77, 4.44], [7.03, 0.98, 9.55], [9.33, 1.45, 5.14], [4.32, 10.64, 3.11], [1.28, 4.56, 4.08], [6.35, 4.92, 0.04], [5.04, 10.16, 0.17], [7.43, 10.68, 0.99], [10.12, 0.74, 10.84], [5.31, 2.86, 8.59], [5.43, 1.11, 6.34], [1.15, 5.41, 6.64], [3.81, 2.94, 4.54], [0.98, 6.19, 9.79], [3.91, 6.46, 8.11], [1.17, 2.17, 5.6]], "Sn": [[8.87, 1.08, 1.59], [2.39, 3.94, 5.66], [10.22, 8.68, 3.37], [8.05, 4.89, 7.04], [9.12, 2.09, 9.49], [10.62, 5.54, 5.11], [7.57, 7.87, 4.75], [5.01, 6.73, 6.46]], "W": [[6.51, 10.18, 10.02], [7.25, 5.75, 1.34], [1.36, 7.59, 0.45], [2.41, 9.16, 5.34], [2.32, 10.42, 9.38]], "Zn": [[3.45, 1.2, 4.08], [8.18, 0.03, 4.51], [4.54, 4.66, 8.53], [7.92, 7.75, 8.19], [1.2, 1.29, 0.81], [4.0, 1.72, 7.58], [9.89, 6.48, 9.79], [10.38, 8.35, 6.37], [6.6, 2.35, 7.08]]}}, "density": {"method": "The volume that VASP's r²SCAN+rVV10 gave after the learned potential's quench.", "known_error": "It was 4% from the measured density (root mean square) in 45 oxide glasses and dense films.", "g_per_cm3": 6.51}, "thermal_conductivity": {"method": "Calculated by the harmonic theory of Allen and Feldman, in r²SCAN+rVV10 without spin, by our plane-wave PAW DFT code. That relaxed the cell's atoms again at its volume, to 0.003 eV/Å, and found its force constants by perturbation theory, at 500 eV and Γ. They were interpolated to 4×4×4 wavevectors, with the long-ranged forces of the Born charges. A mode's diffusivity sums its couplings to the others by the heat flux, and we gave that sum's delta function a Gaussian's standard deviation of 1.1 meV, which is four spacings of the lower half of the modes. The modes have Bose–Einstein statistics, and the structure is frozen at every temperature. Anharmonicity, the long free paths of sound waves, any electrons' heat and a film's interfaces are left out.", "known_error": "It usually reads low, and it failed its check on films. For about 55 bulk oxide glasses at room temperature, it gave a median 0.8 of the measured value, and 0.65 to 1.1 for eight in ten. About a quarter of those were measured as diffusivities, which we multiplied by our own heat capacities. For 19 oxide and nitride films the median was 0.8 too, but that range was 0.5 to 1.6, and it predicted the changes between one laboratory's films no better than assuming none. In–Zn and In–Ga–Zn oxides read 0.45 to 0.75, and no oxide of Hf or Zr could be checked. Other temperatures are nearly unchecked, and the cold values can be much lower still, as Si₃N₄'s was at 100 K.", "at_300_k_w_per_m_k": 0.694, "along_x_y_and_z_at_300_k_w_per_m_k": [0.711, 0.683, 0.688], "by_temperature_w_per_m_k": {"100 K": 0.396, "150 K": 0.516, "200 K": 0.598, "250 K": 0.654, "300 K": 0.694, "400 K": 0.742, "500 K": 0.768, "600 K": 0.784}}, "dielectric_response": {"method": "Perturbation theory in r²SCAN+rVV10 by our DFT code, on a shifted 2×2×2 mesh, with the ions' part from the harmonic modes at Γ. One soft mode can dominate that part in a cell.", "known_error": "These weren't themselves checked against measurements. In 356 oxide cells both constants were a median 2% above those of a method in VASP, whose static constant erred by about 25% against measured oxides. That one was 1.6 to 1.8 times too high for five of nine films with much La or Zr, and only 0.4 to 0.6 of the four highest measured constants, those of Nb₂O₅, SrTa₂O₆, LaLuO₃ and a bismuth borate.", "electronic_dielectric_constant": 4.19, "static_dielectric_constant": 15.7, "mean_born_charges_e": {"In": 3.37, "O": -2.07, "Sn": 4.01, "W": 5.5, "Zn": 2.2}}, "notes_on_the_results": {"remarks": ["1 of the 6 melts showed Bragg peaks at first, and ended amorphous only when cooled again, faster."]}, "run_times": ["r²SCAN+rVV10 relaxation, perturbation theory with a field and Allen–Feldman sums in our DFT code (97 atoms): 638 s on 16 vCPUs (AMD EPYC)."]}